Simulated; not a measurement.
{"formula": "Sr2IrPd3Sn4", "space_group": "P-4m2", "property": "orbital make-up of the electronic states", "method": {"name": "r²SCAN, with Löwdin's projections of the states", "program": "our DFT code", "known_error": "In our tests on 61 crystals, our DFT code and VASP agreed within 0.05 eV on a centre and 1 point on a share nine times in ten, but another choice of orbitals often changes a share by 10 to 60% of itself, and typically moves a centre by 0.1 eV, or by 0.3 for an early metal's d and 0.7 for a metal's p."}, "notes": ["Our DFT code projects the states on free atoms' orbitals, made orthogonal by Löwdin's method, and our own script averages over energy, so counts and shares are approximate.", "A shell's centre is the mean energy of the middle 80% of its filled states, over all its element's atoms, and its marks are the means around their 10% and 90% points. Its count includes its share of the bonds, so a formally empty shell has one too.", "Energies are from the Fermi level, and states are counted down to −12 eV, or −17 for Sn 5s and Sn 5p. A shell may have gaps between its marks, so its centre is a mean and needn't be a level. Weight in a distant band can pull a mark far out, and the centre too.", "Densities of states are of both spins, and are converged to about 5%, except beside narrow peaks and in dips. Those at the Fermi level are averaged over about 0.1 eV, so beside a steep edge they take in its tail.", "The rest of the states lies in shells that aren't named, such as most elements' outer s, or in no orbital, as between the atoms. Most metals' empty p shells aren't projected on, so their neighbours' counts and shares take in part of that weight.", "The empty d shell of Sr is projected on for the shares, and not for the counts.", "The d shell of Sr is wide enough to take in part of the neighbours' states, so its weight at the Fermi level can be too high.", "These states are calculated without spin–orbit coupling, which would split Ir 5d and Sn 5p."], "structure": {"cell": {"a": 4.541, "c": 11.115}, "sites": [["Sr", "2g", 0, 0.5, 0.2455], ["Ir", "1a", 0, 0, 0], ["Pd", "1b", 0.5, 0.5, 0], ["Pd", "2g", 0, 0.5, 0.6357], ["Sn", "1c", 0.5, 0.5, 0.5], ["Sn", "1d", 0, 0, 0.5], ["Sn", "2g", 0, 0.5, 0.8766]], "relaxed_in": "r²SCAN", "starting_structure": "a calculated one from the Alexandria database"}, "values": {"filled_shells": {"Ir 5d": {"electrons_per_atom": 8.3, "centre_eV": -2.46, "lower_mark_eV": -4.2, "upper_mark_eV": -1.0}, "Pd 4d": {"electrons_per_atom": 9.4, "centre_eV": -3.33, "lower_mark_eV": -4.5, "upper_mark_eV": -2.0}, "Sn 5s": {"electrons_per_atom": 1.5, "centre_eV": -7.62, "lower_mark_eV": -9.4, "upper_mark_eV": -2.2}, "Sn 5p": {"electrons_per_atom": 2.9, "centre_eV": -2.98, "lower_mark_eV": -5.6, "upper_mark_eV": -0.5}}, "states_at_the_fermi_level_per_eV_per_atom": 0.51, "mean_states_per_eV_per_atom_in_ranges_from_the_fermi_level": {"−1.5 to 0 eV": 0.49, "−0.3 to 0 eV": 0.5, "0 to 0.3 eV": 0.45, "0 to 1.5 eV": 0.42}, "shares_at_the_fermi_level_percent": {"Sn 5p": 37, "Ir 5d": 18, "Pd 4d": 16, "Sr 4d": 16, "Sn 5s": 4, "the rest": 8}, "states_at_the_fermi_level_per_eV_per_atom_of_its_element": {"Sr 4d": 0.41, "Ir 5d": 0.92, "Pd 4d": 0.27, "Sn 5s": 0.049, "Sn 5p": 0.48}}, "ground_state": {"method": "r²SCAN", "program": "our DFT code", "energy_above_hull_meV_per_atom": 18, "magnetic_order": "none"}, "notes_on_the_results": {"notes": ["Within 1.5 eV of the Fermi level the density of states, per eV and atom and averaged over about 0.1 eV, is highest (0.58) at the lower end of that range. Within 1.5 eV of the Fermi level it is lowest (0.30) at +1.45 eV."]}, "run_times": {"this_property": ["Our DFT code, r²SCAN single point with density of states, 2 runs (10 atoms, 256 k-points, 1,350-point k-mesh for the density of states): 38 to 41 s each on 16 vCPUs (AMD EPYC).", "Of these, the runs added for the analysis of the shells (methods run: r²SCAN) used 10 vCPU-minutes.", "Of these, the runs added for the analysis of the Fermi level (methods run: r²SCAN) used 11 vCPU-minutes.", "A calculation may also rest on runs that weren't added for it."]}}